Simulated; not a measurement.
{"conductor": "Ir (fcc)", "boundary": "Σ9 (221)[1-10] symmetric tilt boundary", "disorientation_deg": 38.9, "series": ["The resistance of grain boundaries in Ir (fcc): symmetric tilt about [1-10]", "The resistance of grain boundaries in Ir (fcc): the misorientation of the (114) twin, on other planes through [1-10]", "The resistance of the Σ9 (221)[1-10] symmetric tilt boundary in cubic conductors"], "method": "Landauer transmission at zero bias between two semi-infinite perfect crystals, from plane-wave PAW DFT in our DFT code, in r²SCAN, PBEsol, LAK (the meta-GGA of Lebeda, Aschebrock and Kümmel) and PBEsol+SOC (with spin–orbit coupling), all on one structure. The junction's potential comes from a slab of 76 atoms, with about 15 Å or more of each crystal, k-points that span 38 Å or more, a Gaussian smearing of 0.1 eV and no search for lower electronic states. The program then solved that slab again with Fermi–Dirac occupations at 300 K, on k-points that it chose for an error of 1% in the resistance (150 inequivalent ones in r²SCAN, where the table of runs counts the first run's). Each crystal's potential comes from a bulk run of its own. The plane waves fade out smoothly around 570 eV in r²SCAN, 330 eV in PBEsol, 570 eV in LAK and 330 eV in PBEsol+SOC. The conductance per area, G, is averaged over the electrons' energies at 300 K, with the atoms at rest, and is summed over 562 inequivalent k-points in r²SCAN, which the program refined. With G₁ and G₂ the perfect crystals' ballistic conductances, the specific resistance is 1/G − (1/G₁ + 1/G₂)/2, a formula that takes the arriving electrons' directions to be randomised. 1 fΩ m² is 10⁻¹⁵ Ω m².", "structure_found_by": "The clean boundary is flat, ordered and at 0 K. 1,811 trials on interatomic potentials, ranked by the learned potential PET-MAD, proposed its forms. r²SCAN relaxed the best in a periodic bicrystal, whose boundaries are about 12 Å apart, and this is the lowest that ended soundly, or the simplest that ties with it. It was then set between two perfect crystals at r²SCAN's lattice, which were held at the offset of that bicrystal's grains, and r²SCAN relaxed the 20 Å between them again, in a slab with about 7 Å or more of each.", "tests": "On 15 ordered grain boundaries in 11 conductors, 25 Å of each crystal in the slab changed the resistance by at most 0.5%. Relaxing a region about 10 Å thicker around each of those boundaries changed its resistance by at most 2%. As a second code, SIESTA with TBtrans repeated 200 of our smaller ordered boundaries in PBEsol, on the same structures and by the same formula. Of those, 95 had a guest, and 183 were drawn at random. It gave no result on 2 more. Our DFT code's whole resistance differed from SIESTA's by a median 1.3%, and by at most 20%.", "lab_check": "This method missed its lab check. As a share of what measured polycrystals show for each boundary crossed, which is itself uncertain by up to twofold, the median resistance of clean coincidence boundaries was about 90% in Al, 20% in Cu and 20% in Ni. Against less certain measurements it was about 50% in Au and 80% in Mo. Aluminium's coherent twin resisted 9 times as much as in its one measurement, in each of two programs. Earlier studies by this method missed too, as real boundaries in bulk metals resisted more than the calculated ones.", "results": {"r²SCAN": {"specific_resistance_fOhm_m2": 0.636, "conductance_per_fOhm_m2": 0.8717, "perfect_crystal's_ballistic_conductance_per_fOhm_m2": 1.96, "percent_of_channels_reflected": 55.4, "program's_estimate_of_the_k_sum's_error_in_the_conductance_percent": 0.8}, "PBEsol": {"specific_resistance_fOhm_m2": 0.612, "conductance_per_fOhm_m2": 0.8943, "perfect_crystal's_ballistic_conductance_per_fOhm_m2": 1.98, "percent_of_channels_reflected": 54.7, "program's_estimate_of_the_k_sum's_error_in_the_conductance_percent": 0.8}, "LAK": {"specific_resistance_fOhm_m2": 0.676, "conductance_per_fOhm_m2": 0.8361, "perfect_crystal's_ballistic_conductance_per_fOhm_m2": 1.92, "percent_of_channels_reflected": 56.5, "program's_estimate_of_the_k_sum's_error_in_the_conductance_percent": 0.8}, "PBEsol+SOC": {"specific_resistance_fOhm_m2": 0.673, "conductance_per_fOhm_m2": 0.8283, "perfect_crystal's_ballistic_conductance_per_fOhm_m2": 1.87, "percent_of_channels_reflected": 55.8, "program's_estimate_of_the_k_sum's_error_in_the_conductance_percent": 0.9}}, "range_across_methods_as_percent_of_their_mean": 9.9, "resistivity_that_one_such_boundary_across_a_line_every_10_nm_would_add_uOhm_cm": {"r²SCAN": 6.36, "PBEsol": 6.12, "LAK": 6.76, "PBEsol+SOC": 6.73}, "copper_calculated_likewise": {"boundary": "Σ9 (221)[1-10] symmetric tilt boundary", "specific_resistance_fOhm_m2": {"r²SCAN": 0.248, "PBEsol": 0.245, "LAK": 0.253}, "this_boundary's_over_that": {"r²SCAN": 2.6, "PBEsol": 2.5, "LAK": 2.7}}, "the_boundary": {"about": "In r²SCAN, for the clean boundary in the periodic bicrystal. A bond joins atoms within 3.28 Å. An atom is disturbed if its neighbours lie, as a root mean square, over a tenth of the shortest bond from their places in either grain.", "lattice_constants_A": [3.845, 3.845, 3.845], "energy_J_m2": 1.286, "excess_volume_A3_per_A2": 0.3, "repeat's_area_A2": 22.2, "the_boundary's_plane_is": "a glide plane", "disturbed_atoms_per_nm2": 36.1, "net_bonds_missing_per_nm2": 27.1, "shortest_distances_A": {"bicrystal": {"Ir–Ir": 2.56}, "bulk": {"Ir–Ir": 2.72}}}, "its_electrons": {"method": "r²SCAN", "percent_reflected_at_0.15_eV_below_the_Fermi_level_at_it_and_0.15_eV_above": [55, 55, 56], "least_and_most_Bader_charge_e": {"between_the_crystals": {"Ir": [-0.03, 0.04]}, "in_the_lower_crystal": {"Ir": 0.0}}}, "structure": {"repeat_in_the_plane_A": [[2.7188, 0.0, 0.0], [0.0, 8.1564, 0.0]], "lower_crystal": {"fills_the_heights_below_A": 2.715, "vectors_A": [[-2.7188, 0.0, 0.0], [0.0, -8.1564, 0.0], [1.3594, 2.2657, 0.6408]], "atoms_A": [["Ir", 0.68, 2.039, 6.239]]}, "atoms_between_A": [["Ir", 2.039, 7.018, 3.033], ["Ir", 0.68, 1.135, 3.673], ["Ir", 2.039, 3.401, 4.312], ["Ir", 0.68, 5.671, 4.974], ["Ir", 2.039, 7.941, 5.592], ["Ir", 0.68, 2.046, 6.245], ["Ir", 2.039, 4.298, 6.877], ["Ir", 0.68, 6.58, 7.517], ["Ir", 2.039, 0.686, 8.172], ["Ir", 0.68, 2.943, 8.796], ["Ir", 2.039, 5.216, 9.425], ["Ir", 0.68, 7.48, 10.077], ["Ir", 2.039, 1.544, 10.756], ["Ir", 0.68, 3.88, 11.311], ["Ir", 2.039, 6.059, 11.937], ["Ir", 0.68, 1.981, 13.021], ["Ir", 2.039, 7.958, 13.647], ["Ir", 0.68, 5.622, 14.202], ["Ir", 2.039, 3.402, 14.881], ["Ir", 0.68, 1.138, 15.533], ["Ir", 2.039, 7.021, 16.162], ["Ir", 0.68, 4.764, 16.786], ["Ir", 2.039, 2.502, 17.441], ["Ir", 0.68, 0.22, 18.081], ["Ir", 2.039, 6.124, 18.712], ["Ir", 0.68, 3.863, 19.366], ["Ir", 2.039, 1.593, 19.984], ["Ir", 0.68, 7.479, 20.645], ["Ir", 2.039, 5.213, 21.285], ["Ir", 0.68, 2.94, 21.925]], "upper_crystal": {"fills_the_heights_above_A": 22.243, "vectors_A": [[2.7188, 0.0, 0.0], [0.0, 8.1564, 0.0], [-1.3594, -2.2657, 0.6408]], "atoms_A": [["Ir", 2.039, 6.117, 18.718]]}}, "run_times": ["r²SCAN relaxation between two leads, in our DFT code (52 atoms): 10 s on one H200.", "r²SCAN transmission in our DFT code (76 atoms): 144 s on one H200.", "PBEsol transmission in our DFT code (76 atoms): 87 s on one H200.", "LAK transmission in our DFT code (76 atoms): 160 s on one H200.", "PBEsol+SOC transmission in our DFT code (76 atoms): 406 s on one H200."]}